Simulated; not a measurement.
{"material": "amorphous SiO₂/largely crystalline HfO₂ with an oxide layer of 50% B and 50% V", "family": "dipole layers between amorphous silica and largely crystalline hafnia", "design": {"dopant": "B", "codopant": "V", "share": 50}, "added_cations_1e14_per_cm2": {"B": 3.63, "V": 3.63}, "method": "Learned potentials made this structure. NEP89 quenched the two films, and PET-MAD relaxed them, and then, with every mass set to 25 u, melted the middle of the stack at 5000 K, held it at 3200 K for 4.5 ps, cooled it to 1400 K in 9 ps and then to 100 K, and relaxed it. r²SCAN at 500 eV (PAW, Γ point, dipole correction) then relaxed it for up to 12 steps, towards 0.12 eV/Å. Atoms tagged 0 stayed where the potentials put them, and those tagged 2 moved as one body. The undoped stacks' and crystalline oxides' values were calculated beforehand in the DFT code, with the same PAW files. A threshold shift is the vacuum step of a blank, which is the same stack with a layer of HfO₂, less this stack's.", "check_against_measurements": "This method missed its check: for six elements, differences between mean shifts were 0.32 V off, where 0.25 was allowed and predicting no change gives 0.44. That supports a large change's direction, and not its size. The other quantities are unchecked. No measured shift was compared for B. No measured shift was compared for V.", "limits": "There is no silicon channel, gate metal or fixed charge, and the layer was put at the interface by hand. The potentials have no explicit long-range electrostatics. PET-MAD's energies favour large dipoles more than r²SCAN's do, so it probably exaggerates differences between layers. The slab's free faces can set its gap. The melt's height is fixed by an assumed volume for each oxide, which the added thickness mostly repeats.", "note": "This is one small glass. Its step scatters from glass to glass by 0.6 to 1.2 V, depending on the layer, so only the mean of many is a prediction. A state's shares are as the DFT code divides it among the atoms, and another division would give other shares.", "zero_of_the_shifts": "The blank only adds HfO₂ to HfO₂, which should shift nothing, yet its vacuum step lies 0.26 ± 0.05 V from that of the stack with no layer, for an unknown cause. So the zero of these shifts is unsure by about that much, and those from the blank were mostly more negative than the measured ones. This layer's mean shift is negative from the blank and positive from the stack with no layer, so the calculation doesn't show which way it moves a threshold.", "threshold_shift_of_all_cells_V": {"mean": -0.164, "standard_error": 0.074, "cells": 119, "mean_from_the_stack_with_no_layer": 0.111}, "r2SCAN": {"vacuum_step_hafnia_less_silica_eV": -0.223, "slab_gap_eV": 2.043, "highest_filled_state_shares": {"O": 0.94, "Si": 0.0, "Hf": 0.05, "V": 0.0, "B": 0.0}, "lowest_empty_state_shares": {"O": 0.28, "Si": 0.02, "Hf": 0.0, "V": 0.7, "B": 0.0}, "threshold_shift_V": -0.231, "largest_force_left_eV_per_angstrom": 0.138, "dopants": {"B": {"effective_coordination_number": 3.19, "oxygen_bond_angstrom": 1.388, "share_of_its_oxygens_on_Si": 0.42, "share_of_its_oxygens_on_Hf": 0.5}, "V": {"effective_coordination_number": 3.92, "oxygen_bond_angstrom": 1.719, "share_of_its_oxygens_on_Si": 0.24, "share_of_its_oxygens_on_Hf": 0.76}}, "Si_O_Si_bridges": 42, "oxygens_on_one_Si": 12, "O_O_bonds": 0}, "structure_from_the_learned_potentials": {"cell_angstrom": [10.5, 10.5, 30.0], "elements": "O O Si Si Si O O O Si O O Si O O Si O Si O Si Si O O O O O Si O Si O O O O Si O Si Si O O Si O O O O Si O O O O O O Si O O Si O O O O O O Si O Si O Si Si O O O Si Si O O O O O O O Hf O O Hf O Hf O Hf Hf O Hf O Hf Hf O O Hf O O O Hf O O O O O O Hf O O Hf O O Hf O O Hf O Hf O Hf O Hf Hf Hf O Hf O Hf O O O Hf O O O O O O O O O Hf O O Hf O O O O O O V V V V B B O O O O O O O B O O B O", "tags": "111000111001100110111010000111100000001000100111101011110011111010111000221111211121221112211211222122211221112111112111122122111212121122111112111111111111111111111111", "positions_angstrom": [[4.122, 8.659, 10.558], [9.65, 0.064, 11.32], [0.71, 6.911, 11.064], [5.177, 0.056, 7.162], [10.236, 8.836, 7.548], [8.065, 0.122, 8.861], [1.011, 1.053, 12.782], [3.509, 0.534, 10.458], [6.017, 9.879, 12.953], [1.141, 4.42, 7.942], [4.697, 5.555, 5.982], [1.823, 2.349, 12.286], [7.555, 10.124, 13.291], [2.021, 5.082, 5.577], [1.091, 3.98, 6.375], [1.541, 8.286, 11.249], [4.589, 7.18, 13.781], [6.965, 6.523, 7.125], [8.972, 9.871, 10.01], [4.629, 4.251, 9.608], [0.971, 6.346, 9.573], [5.476, 10.496, 8.725], [7.994, 6.598, 9.502], [4.266, 1.364, 6.763], [8.49, 2.088, 7.132], [3.159, 6.142, 6.107], [2.283, 10.496, 5.792], [4.808, 10.111, 10.189], [1.289, 3.651, 13.018], [1.815, 2.456, 10.657], [5.263, 5.732, 13.461], [9.384, 10.019, 6.752], [2.674, 8.983, 6.305], [4.204, 9.258, 6.883], [2.622, 1.268, 6.775], [8.585, 3.684, 6.789], [8.774, 4.814, 7.969], [2.877, 6.382, 7.694], [2.863, 1.738, 9.639], [6.706, 0.15, 6.556], [2.934, 7.616, 5.423], [1.292, 8.655, 7.137], [10.252, 9.634, 14.04], [8.154, 0.487, 7.283], [1.854, 2.555, 6.197], [7.89, 8.844, 10.665], [3.206, 5.007, 9.79], [5.608, 8.376, 13.308], [5.438, 4.534, 10.979], [9.471, 7.399, 7.355], [8.469, 4.514, 13.786], [7.084, 4.106, 6.198], [7.061, 6.551, 11.829], [10.085, 0.308, 12.884], [5.815, 10.384, 11.424], [2.119, 3.347, 18.63], [10.009, 3.853, 5.942], [5.543, 4.683, 8.345], [3.024, 9.726, 12.906], [9.67, 7.18, 11.425], [8.149, 7.279, 10.919], [7.208, 4.15, 12.846], [3.037, 8.502, 11.794], [2.164, 1.002, 8.335], [6.189, 5.238, 12.233], [2.068, 5.464, 8.758], [9.058, 1.323, 13.65], [4.111, 2.731, 9.31], [9.716, 4.711, 12.797], [8.352, 6.4, 7.988], [6.032, 5.204, 6.872], [10.206, 9.215, 9.129], [9.385, 3.284, 22.932], [1.879, 10.144, 22.313], [8.953, 9.882, 19.739], [3.818, 5.931, 19.088], [1.376, 9.744, 17.003], [0.55, 2.047, 16.366], [3.322, 8.545, 22.762], [4.836, 4.549, 17.362], [4.44, 0.996, 20.714], [0.942, 3.387, 20.386], [9.964, 8.628, 24.577], [5.938, 3.728, 21.709], [1.91, 1.55, 24.238], [3.091, 1.508, 22.575], [4.401, 6.654, 17.153], [5.011, 5.664, 21.71], [9.534, 3.233, 16.646], [4.139, 3.326, 22.728], [8.696, 1.365, 22.727], [0.549, 10.402, 20.636], [0.989, 8.58, 20.12], [6.82, 4.7, 23.472], [5.906, 0.039, 21.741], [2.88, 0.847, 15.387], [9.776, 6.978, 22.691], [7.222, 7.691, 24.503], [5.947, 6.564, 23.552], [3.566, 7.941, 20.777], [9.89, 10.119, 22.437], [1.514, 3.5, 22.439], [1.991, 8.596, 24.392], [6.741, 1.99, 22.341], [7.47, 0.665, 15.369], [0.636, 6.871, 24.152], [1.733, 6.76, 22.453], [8.019, 1.95, 17.301], [5.524, 7.32, 20.436], [2.276, 4.958, 20.719], [1.902, 4.975, 24.461], [10.214, 9.175, 15.969], [6.248, 9.321, 20.124], [4.112, 7.402, 15.286], [7.657, 8.856, 18.529], [3.396, 7.222, 12.684], [8.729, 5.188, 22.693], [10.081, 4.959, 20.988], [8.78, 1.341, 19.134], [4.061, 2.119, 17.882], [8.879, 5.284, 19.435], [3.033, 5.121, 22.753], [0.522, 3.333, 24.133], [4.929, 3.6, 19.902], [8.392, 8.488, 23.098], [9.906, 1.368, 24.42], [2.014, 6.879, 19.939], [0.483, 6.09, 18.596], [2.604, 5.568, 16.692], [7.389, 10.281, 23.096], [2.023, 1.437, 17.526], [9.926, 5.158, 24.473], [8.359, 5.092, 17.348], [5.406, 8.336, 22.315], [7.382, 6.94, 22.031], [6.298, 6.394, 16.203], [3.952, 6.711, 23.813], [4.317, 10.469, 23.0], [3.281, 10.202, 18.218], [8.518, 7.894, 16.705], [5.122, 0.769, 18.816], [1.853, 1.615, 20.933], [7.948, 7.064, 19.395], [0.698, 10.218, 24.026], [9.69, 3.372, 18.835], [0.584, 7.424, 15.908], [6.569, 10.45, 17.511], [5.62, 7.723, 18.387], [8.328, 6.001, 14.536], [2.648, 7.873, 17.939], [1.035, 6.058, 16.878], [3.902, 4.068, 18.664], [3.473, 0.626, 13.872], [7.916, 6.316, 16.188], [0.56, 4.738, 12.654], [7.684, 0.624, 16.746], [6.886, 1.357, 19.78], [8.888, 10.276, 17.175], [1.212, 5.772, 12.091], [8.56, 3.48, 14.974], [3.322, 2.073, 12.884], [0.547, 0.987, 18.876], [9.645, 1.714, 20.959], [8.008, 0.604, 14.155], [7.572, 4.513, 20.785], [0.188, 4.841, 16.134], [2.448, 9.207, 17.738], [5.17, 0.377, 13.973]]}, "structure_after_r2SCAN": {"cell_angstrom": [10.5, 10.5, 30.0], "elements": "O O Si Si Si O O O Si O O Si O O Si O Si O Si Si O O O O O Si O Si O O O O Si O Si Si O O Si O O O O Si O O O O O O Si O O Si O O O O O O Si O Si O Si Si O O O Si Si O O O O O O O Hf O O Hf O Hf O Hf Hf O Hf O Hf Hf O O Hf O O O Hf O O O O O O Hf O O Hf O O Hf O O Hf O Hf O Hf O Hf Hf Hf O Hf O Hf O O O Hf O O O O O O O O O Hf O O Hf O O O O O O V V V V B B O O O O O O O B O O B O", "tags": "111000111001100110111010000111100000001000100111101011110011111010111000221111211121221112211211222122211221112111112111122122111212121122111112111111111111111111111111", "positions_angstrom": [[4.173, 8.597, 10.483], [9.817, 0.074, 11.265], [0.763, 6.883, 11.122], [5.177, 0.056, 7.162], [10.236, 8.836, 7.548], [8.065, 0.122, 8.861], [1.251, 0.996, 12.749], [3.494, 0.467, 10.422], [6.184, 9.849, 12.835], [1.141, 4.42, 7.942], [4.697, 5.555, 5.982], [2.026, 2.321, 12.278], [7.727, 10.182, 13.0], [2.021, 5.082, 5.577], [1.091, 3.98, 6.375], [1.628, 8.239, 11.297], [4.812, 7.15, 13.711], [6.965, 6.523, 7.125], [9.009, 9.897, 10.015], [4.641, 4.214, 9.598], [1.0, 6.323, 9.622], [5.476, 10.496, 8.725], [8.039, 6.644, 9.491], [4.266, 1.364, 6.763], [8.49, 2.088, 7.132], [3.159, 6.142, 6.107], [2.283, 10.496, 5.792], [4.81, 10.074, 10.158], [1.57, 3.643, 13.022], [1.898, 2.466, 10.657], [5.421, 5.665, 13.432], [9.384, 10.019, 6.752], [2.674, 8.983, 6.305], [4.204, 9.258, 6.883], [2.622, 1.268, 6.775], [8.585, 3.684, 6.789], [8.774, 4.814, 7.969], [2.877, 6.382, 7.694], [2.899, 1.711, 9.629], [6.706, 0.15, 6.556], [2.934, 7.616, 5.423], [1.292, 8.655, 7.137], [10.553, 9.429, 13.852], [8.154, 0.487, 7.283], [1.854, 2.555, 6.197], [7.959, 8.857, 10.696], [3.21, 4.957, 9.76], [5.823, 8.336, 13.178], [5.457, 4.499, 10.955], [9.471, 7.399, 7.355], [8.651, 4.326, 13.58], [7.084, 4.106, 6.198], [7.132, 6.499, 11.777], [10.354, 0.194, 12.817], [5.832, 10.382, 11.352], [2.474, 3.043, 18.376], [10.009, 3.853, 5.942], [5.543, 4.683, 8.345], [3.232, 9.677, 12.838], [9.721, 7.159, 11.451], [8.214, 7.286, 10.922], [7.346, 4.056, 12.67], [3.153, 8.426, 11.769], [2.164, 1.002, 8.335], [6.295, 5.166, 12.173], [2.068, 5.464, 8.758], [9.354, 1.138, 13.692], [4.162, 2.683, 9.297], [9.891, 4.352, 12.554], [8.352, 6.4, 7.988], [6.032, 5.204, 6.872], [10.206, 9.215, 9.129], [9.825, 2.966, 22.704], [2.319, 9.826, 22.086], [9.357, 9.578, 19.617], [3.89, 5.414, 18.638], [1.736, 9.448, 16.8], [0.762, 1.725, 16.203], [3.762, 8.226, 22.534], [5.233, 4.253, 16.987], [4.873, 0.736, 20.513], [1.388, 3.104, 20.182], [10.404, 8.31, 24.349], [6.36, 3.395, 21.438], [2.35, 1.231, 24.011], [3.531, 1.19, 22.348], [4.716, 6.367, 16.937], [5.469, 5.33, 21.474], [9.776, 2.974, 16.391], [4.579, 3.008, 22.5], [9.136, 1.047, 22.5], [0.965, 10.089, 20.425], [1.398, 8.273, 19.9], [7.26, 4.382, 23.245], [6.35, -0.252, 21.528], [3.103, 0.754, 15.274], [10.216, 6.66, 22.463], [7.662, 7.373, 24.276], [6.387, 6.246, 23.324], [4.024, 7.491, 20.56], [10.33, 9.801, 22.209], [1.955, 3.182, 22.211], [2.431, 8.278, 24.164], [7.186, 1.68, 22.117], [7.804, 0.104, 15.249], [1.076, 6.552, 23.924], [2.173, 6.442, 22.226], [8.306, 1.635, 17.06], [6.094, 6.99, 20.292], [2.684, 4.652, 20.544], [2.342, 4.657, 24.234], [10.549, 8.953, 15.797], [6.644, 9.017, 19.904], [4.428, 7.429, 15.225], [8.075, 8.59, 18.405], [3.58, 7.166, 12.649], [9.17, 4.87, 22.465], [10.502, 4.667, 20.727], [9.206, 1.053, 18.895], [4.436, 1.834, 17.611], [9.284, 4.987, 19.196], [3.473, 4.802, 22.525], [0.962, 3.014, 23.905], [5.41, 3.322, 19.568], [8.832, 8.169, 22.871], [10.346, 1.049, 24.192], [2.41, 6.56, 19.72], [0.886, 5.752, 18.302], [2.922, 5.39, 16.198], [7.829, 9.963, 22.868], [2.318, 1.182, 17.323], [10.366, 4.84, 24.245], [8.713, 4.903, 17.111], [5.846, 8.018, 22.087], [7.818, 6.638, 21.797], [6.627, 6.178, 15.947], [4.392, 6.393, 23.586], [4.758, 10.15, 22.772], [3.629, 9.954, 18.025], [8.816, 7.696, 16.496], [5.492, 0.509, 18.614], [2.283, 1.309, 20.696], [8.305, 6.769, 19.215], [1.138, 9.899, 23.798], [9.991, 3.08, 18.547], [0.808, 7.168, 15.708], [6.913, 10.097, 17.367], [5.939, 7.244, 18.272], [8.676, 5.834, 14.29], [3.036, 7.61, 17.761], [1.353, 5.744, 16.562], [4.352, 3.686, 18.288], [3.708, 0.577, 13.767], [8.245, 6.121, 15.956], [0.722, 4.621, 12.608], [8.013, 0.275, 16.618], [7.303, 1.031, 19.57], [9.267, 10.022, 17.12], [1.263, 5.779, 12.182], [8.67, 3.317, 14.794], [3.553, 2.029, 12.789], [0.904, 0.669, 18.671], [10.063, 1.422, 20.728], [8.27, 0.385, 14.04], [7.993, 4.222, 20.55], [0.51, 4.508, 15.822], [2.822, 8.935, 17.545], [5.394, 0.323, 13.923]]}, "run_times": ["melt and quench of 2 cells with the learned potential PET-MAD, 64 runs (168 atoms): 3,073 to 8,856 s each on 4 vCPUs (AMD EPYC, Intel Xeon).", "r²SCAN relaxation, 128 runs (168 atoms): 133 to 904 s each on 16 vCPUs (AMD EPYC, Intel Xeon).", "HSE06 single point, 4 runs (168 atoms): 426 to 1,150 s each on 16 vCPUs (AMD EPYC, Intel Xeon)."]}